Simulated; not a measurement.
{"series": "Guests making the same hops into vacancies of amorphous Ru₅₀Zr₅₀, in which only the guest changes", "guest": "Li", "host": "amorphous Ru₅₀Zr₅₀", "what": "One Li atom on a site of Ru or Zr, hopping into a vacancy of that site's element beside it. A real glass needn't diffuse by vacancies, which can close up, above all when it's warm.", "method": "Plane-wave PAW DFT in our DFT code, in neutral cells at the host's own lattice, with a Gaussian smearing of 0.1 eV and no vibrational terms. r²SCAN relaxed the atoms to about 0.025 eV/Å, and ran climbing-image elastic bands to 0.06, at the one k-point (¼, ¼, ¼) and without the program's default test that a top has only one unstable direction. Its energies are single points with a search for lower electronic states, on a shifted 2×2×2 mesh, with a smooth cutoff centred on 510 eV, and are extrapolated to no smearing. PBEsol and RPBE have the same structures, scaled to the host's volume in that functional, with no relaxation or search of their own, so a very low barrier can come out negative. They start from r²SCAN's state, or for a foreign guest from V to Ni afresh, with a moment on it.", "search": "The learned potential PET-MAD-S 1.6 tried 24 random vacancies, each with up to three of its nearest like atoms. 14 stayed open at both ends of a hop with a barrier, and each took its easiest such hop. r²SCAN ran 12 of them for the host's own atom, and these are among those that it confirmed. So they aren't a fair sample of all its sites, and probably favour that atom over a guest. A guest starts from that atom's band. The potential also relaxed three bowed paths for it, and r²SCAN ran the lowest that went another way, if that was about as low. Other neighbours' hops, and the vacancy's way back round the guest, weren't tried.", "definitions": "The substitution energy is that of exchanging a host atom for the guest, with both elements as reservoirs. It and the binding count from any lower state to which the host relaxed once its atom was put back (host_settled_by_eV). A vacancy's formation energy is against its own element too. The binding is positive where the guest makes the vacancy cheaper to form. The barrier is the path's top over its start. The activation over the host's own atom is the guest's barrier, less that atom's on the same hop and less the binding. An element's reference is its crystal, relaxed in each functional: body-centred cubic Li; hexagonal close-packed Ru; hexagonal close-packed Zr. A rate is (kT/h) exp(−barrier/kT), with that prefactor assumed, for a guest that is already at the start. It ignores the hop back, and so is no rate of diffusion. Neighbours lie within 0.45 Å of the sum of the two covalent radii. Charges and volumes are Bader's, and are null where the program warned of unstable basins at or beside the guest, and for Be, whose charges proved erratic. Moments are Hirshfeld's, and in a host that is otherwise no magnet a small one on the cell alone may be an artefact. atoms_near lists those within 3.6 Å of the guest, by their x, y and z from it in Å. band is at the one k-point, and gives each image's distance of the guest from its start in Å, and its energy in eV. Of the other bands, an unfinished one was usually stopped as too high, so its top is no saddle, and one to no well ends under 0.05 eV below its top. band's_warnings are the program's own codes. estimated_change_at_a_relaxed_volume_eV comes from the pressures and the bulk modulus, and isn't included in any value.", "lab_check": "This missed its check. In 14 cases in glasses of metals alone, changes between guests in the main method's mean activation over the host's own atom were set against those in measured activation energies of diffusion (Hahn et al., 1987; Dörner and Mehrer, 1991; Sharma et al., 1994; Faupel et al., 2003). They were off by a mean of 0.28 eV, or 99% of their measured size, and 3 of the 6 over 0.3 eV had the right sign. No barrier, binding, substitution energy or vacancy's energy was checked by itself.", "known_errors": "Sites differ, and one guest's barriers in one host scatter by a median 60% of their mean. A missed path leaves a barrier too high. Twice as many bowed paths from another seed moved 48 barriers by a mean of 0.000 eV (0.0% of their mean size). Going from the one k-point to the mesh moved 1309 barriers of voids and vacancies by a mean of 0.05 eV (5% of their mean size), and a 3×3×3 mesh then moved 16 voids' barriers by a mean of 0.02 eV (1% of their mean size). VASP's r²SCAN, on the same structures, differed from 23 barriers by a mean of 0.005 eV (0.5% of their mean size). The test of a top's order left 13 voids' barriers unchanged, 12 of them in metallic glasses. Three more, in trial cells of nitrides, gave no comparison, as the repeat found a lower start. No larger cell was tried.", "the_host": {"cells": "3 periodic cells with no surface, chosen from four or five for a low energy and no strong Bragg peak, though so small a cell can be partly ordered or demixed. Learned potentials quenched them from the melt (NEP89, under 1 GPa, at about 7 and 30 K/ps; PET-MAD-S 1.6 at about 50 K/ps). The learned PET-MAD-S 1.6 annealed each briefly and kept whichever of 570 or more local disturbances, swaps of unlike atoms among them, lowered it, and r²SCAN relaxed it to about zero stress. Such a glass can still settle further, and a deposited film can be more porous, less pure or crystalline.", "atoms_in_a_cell": {"Ru": 50, "Zr": 50}, "in_r²SCAN_without_spin": {"density_g_cm3": 8.82, "one_cell's_rough_bulk_modulus_GPa": 170, "states_at_the_Fermi_level_per_eV_and_atom": 0.71}}, "over_the_hops": {"on_Ru_sites": {"substitution_energy_eV": {"count": 3, "mean": {"r²SCAN": 0.96, "PBEsol": 0.87, "RPBE": 0.87}, "r²SCAN's_range": [0.45, 1.5], "r²SCAN's_standard_error": 0.31, "methods'_agreement_beyond_0.05_eV": {"on_each_member's_sign": {"agree": 3, "disagree": 0}, "on_each_pair's_order": {"agree": 3, "disagree": 0}}}, "binding_to_the_vacancy_eV": {"count": 3, "mean": {"r²SCAN": -0.12, "PBEsol": -0.12, "RPBE": -0.1}, "r²SCAN's_range": [-0.16, -0.07], "r²SCAN's_standard_error": 0.03, "methods'_agreement_beyond_0.05_eV": {"on_each_member's_sign": {"agree": 3, "disagree": 0}, "on_each_pair's_order": {"agree": 0, "disagree": 0, "too_close_to_tell": 3}}}, "barrier_eV": {"count": 3, "mean": {"PBEsol": 0.58, "RPBE": 0.53}, "r²SCAN's_range": [0.19], "r²SCAN's_standard_error": 0.25, "methods'_agreement_beyond_0.05_eV": {"on_each_member's_sign": {"agree": 3, "disagree": 0}, "on_each_pair's_order": {"agree": 3, "disagree": 0}}}, "activation_over_the_host's_own_atom_eV": {"count": 3, "mean": {"PBEsol": -0.32, "RPBE": -0.32}, "r²SCAN's_range": [-0.51, -0.18], "r²SCAN's_standard_error": 0.1, "methods'_agreement_beyond_0.05_eV": {"on_each_member's_sign": {"agree": 3, "disagree": 0}, "on_each_pair's_order": {"agree": 3, "disagree": 0}}}}, "on_Zr_sites": {"substitution_energy_eV": {"count": 1, "mean": {"r²SCAN": 1.75, "PBEsol": 1.74, "RPBE": 1.6}, "methods'_agreement_beyond_0.05_eV": {"on_each_member's_sign": {"agree": 1, "disagree": 0}}}, "binding_to_the_vacancy_eV": {"count": 1, "mean": {"r²SCAN": -0.07, "PBEsol": -0.03, "RPBE": -0.02}, "methods'_agreement_beyond_0.05_eV": {"on_each_member's_sign": {"agree": 0, "disagree": 0, "too_close_to_tell": 1}}}, "barrier_eV": {"count": 1, "mean": {"r²SCAN": 0.17, "PBEsol": 0.21, "RPBE": 0.17}, "methods'_agreement_beyond_0.05_eV": {"on_each_member's_sign": {"agree": 1, "disagree": 0}}}, "activation_over_the_host's_own_atom_eV": {"count": 1, "mean": {"r²SCAN": -0.11, "PBEsol": -0.08, "RPBE": -0.14}, "methods'_agreement_beyond_0.05_eV": {"on_each_member's_sign": {"agree": 1, "disagree": 0}}}}}, "hops": [{"hop": 1, "cell": 1, "between_sites_of": "Ru", "doubts": ["Some of these results are doubtful; see the notes after them."], "barrier_eV": {"r²SCAN": 0.19, "PBEsol": 0.3, "RPBE": 0.21}, "end_over_start_eV": {"r²SCAN": 0.19, "PBEsol": 0.31, "RPBE": 0.21}, "substitution_energy_eV": {"r²SCAN": 0.45, "PBEsol": 0.39, "RPBE": 0.41}, "binding_to_the_vacancy_eV": {"r²SCAN": -0.16, "PBEsol": -0.11, "RPBE": -0.1}, "activation_over_the_host's_own_atom_eV": {"r²SCAN": -0.18, "PBEsol": -0.15, "RPBE": -0.19}, "barrier_of_the_host's_own_atom_eV": {"r²SCAN": 0.53, "PBEsol": 0.56, "RPBE": 0.5}, "vacancy's_formation_energy_with_no_guest_eV": {"r²SCAN": 1.42, "PBEsol": 1.46, "RPBE": 1.37}, "log10_of_the_hop's_rate_per_s": {"100 °C": {"r²SCAN": 10.3, "PBEsol": 8.8, "RPBE": 10.1, "spread": 1.5}, "400 °C": {"r²SCAN": 11.7, "PBEsol": 10.9, "RPBE": 11.6, "spread": 0.8}}, "in_r²SCAN": {"with_no_vacancy": {"distance_from_the_site_Å": 0.5, "neighbours": {"Ru": {"count": 4, "shortest_Å": 2.64, "mean_Å": 2.73}, "Zr": {"count": 7, "shortest_Å": 2.79, "mean_Å": 3.06}}, "charge_e": 0.83, "volume_Å³": 3.3, "moment_μB": 0.0}, "at_the_start": {"neighbours": {"Ru": {"count": 3, "shortest_Å": 2.69, "mean_Å": 2.75}, "Zr": {"count": 7, "shortest_Å": 2.8, "mean_Å": 3.09}}, "charge_e": 0.83, "volume_Å³": 3.5, "moment_μB": 0.0, "atoms_near": "Ru 1.81 -1.40 1.42; Ru -2.68 -0.65 -0.14; Zr -1.02 -2.08 1.58; Ru -2.05 1.76 -0.77; Zr 0.65 2.67 -1.04; Zr 1.26 1.61 2.18; Zr -1.36 -0.10 -2.77; Zr -0.77 -2.70 -1.45; Zr 2.35 -1.77 -1.19; Ru -0.18 -0.33 3.39; Zr -2.52 0.56 2.29"}, "at_the_top": {"neighbours": {"Ru": {"count": 3, "shortest_Å": 2.92, "mean_Å": 3.07}, "Zr": {"count": 6, "shortest_Å": 2.92, "mean_Å": 3.1}}, "charge_e": 0.85, "volume_Å³": 3.9, "moment_μB": 0.0, "atoms_near": "Zr 1.30 -2.54 -0.60; Ru 0.83 -1.98 1.97; Zr -0.68 0.99 2.68; Zr -1.23 2.73 -0.24; Ru 0.91 2.50 -1.62; Zr 0.51 0.20 -3.07; Ru 0.79 2.75 1.38; Zr 2.46 0.16 2.16; Zr -2.55 -0.65 -2.05; Zr 3.33 -0.05 -1.12"}, "moving_most_across_the_top": "the guest", "at_the_end": {"neighbours": {"Ru": {"count": 3, "shortest_Å": 2.88, "mean_Å": 2.94}, "Zr": {"count": 6, "shortest_Å": 2.94, "mean_Å": 3.05}}, "charge_e": 0.84, "volume_Å³": 3.8, "moment_μB": 0.0}, "jump_Å": 2.16, "neighbours_left_behind": 6, "other_atoms_that_moved_over_1_Å": [], "band": [[0.0, 0.0], [0.2, 0.05], [0.5, 0.14], [0.6, 0.17], [0.8, 0.18], [1.0, 0.19], [1.2, 0.21], [1.6, 0.23], [1.8, 0.23], [2.2, 0.23]], "moved_with_spin": false, "rise_in_the_cell's_pressure_from_start_to_top_GPa": 0.24, "estimated_change_at_a_relaxed_volume_eV": {"barrier": 0.0}}, "notes_on_the_results": {"doubts": ["The end lies under 0.05 eV below the top, on the band or in the single points, so the guest may fall straight back."]}}, {"hop": 2, "cell": 1, "between_sites_of": "Ru", "doubts": ["Some of these results are doubtful; see the notes after them."], "barrier_eV": {"r²SCAN": 0.44, "PBEsol": 0.43, "RPBE": 0.42}, "end_over_start_eV": {"r²SCAN": 0.46, "PBEsol": 0.42, "RPBE": 0.42}, "substitution_energy_eV": {"PBEsol": 0.84, "RPBE": 0.84}, "binding_to_the_vacancy_eV": {"r²SCAN": -0.07, "PBEsol": -0.1, "RPBE": -0.08}, "activation_over_the_host's_own_atom_eV": {"r²SCAN": -0.51, "PBEsol": -0.48, "RPBE": -0.46}, "barrier_of_the_host's_own_atom_eV": {"r²SCAN": 1.02, "PBEsol": 1.01}, "vacancy's_formation_energy_with_no_guest_eV": {"r²SCAN": 0.53, "PBEsol": 0.53, "RPBE": 0.5}, "log10_of_the_hop's_rate_per_s": {"100 °C": {"r²SCAN": 7.0, "PBEsol": 7.1, "RPBE": 7.3, "spread": 0.3}, "400 °C": {"r²SCAN": 9.9, "PBEsol": 9.9, "RPBE": 10.0, "spread": 0.1}}, "in_r²SCAN": {"with_no_vacancy": {"distance_from_the_site_Å": 0.2, "neighbours": {"Ru": {"count": 3, "shortest_Å": 2.6, "mean_Å": 2.79}, "Zr": {"count": 7, "shortest_Å": 2.7, "mean_Å": 2.88}}, "charge_e": 0.81, "volume_Å³": 3.2, "moment_μB": 0.0}, "at_the_start": {"neighbours": {"Ru": {"count": 2, "shortest_Å": 2.88, "mean_Å": 2.91}, "Zr": {"count": 7, "shortest_Å": 2.76, "mean_Å": 2.94}}, "charge_e": 0.82, "volume_Å³": 3.6, "moment_μB": 0.0, "atoms_near": "Zr 2.10 1.79 0.02; Zr -0.43 -2.74 0.65; Ru 0.69 1.81 2.13; Zr 1.26 -0.92 -2.44; Ru 2.19 -1.96 -0.20; Zr -1.45 0.14 2.58; Zr -1.65 2.54 -0.01; Zr -2.66 -0.65 -1.31; Zr 1.97 -0.89 2.19"}, "at_the_top": {"neighbours": {"Zr": {"count": 6, "shortest_Å": 2.65, "mean_Å": 2.9}}, "charge_e": 0.82, "volume_Å³": 3.8, "moment_μB": 0.0, "atoms_near": "Zr -1.57 1.65 1.35; Zr 2.39 0.64 1.29; Zr 1.57 -2.10 -1.20; Zr -2.45 -1.69 -0.09; Zr -1.17 0.12 -2.82; Zr 2.06 1.23 -1.91; Ru -3.07 0.80 -0.66; Ru 1.04 2.96 0.93; Ru 0.95 0.77 3.38; Zr -0.46 3.28 -1.40"}, "moving_most_across_the_top": "the guest", "at_the_end": {"neighbours": {"Ru": {"count": 1, "shortest_Å": 2.99, "mean_Å": 2.99}, "Zr": {"count": 7, "shortest_Å": 2.66, "mean_Å": 2.91}}, "charge_e": 0.81, "volume_Å³": 3.6, "moment_μB": 0.0}, "jump_Å": 2.15, "neighbours_left_behind": 5, "other_atoms_that_moved_over_1_Å": [], "band": [[0.0, 0.0], [0.3, 0.07], [0.8, 0.24], [1.2, 0.38], [1.6, 0.41], [2.1, 0.4], [2.1, 0.4]], "band's_warnings": ["neb_end_point"], "moved_with_spin": false, "rise_in_the_cell's_pressure_from_start_to_top_GPa": 0.08, "estimated_change_at_a_relaxed_volume_eV": {"barrier": 0.0}}, "notes_on_the_results": {"doubts": ["The end lies under 0.05 eV below the top, on the band or in the single points, so the guest may fall straight back."]}}, {"hop": 3, "cell": 2, "between_sites_of": "Zr", "doubts": ["Some of these results are doubtful; see the notes after them."], "barrier_eV": {"r²SCAN": 0.17, "PBEsol": 0.21, "RPBE": 0.17}, "end_over_start_eV": {"r²SCAN": 0.12, "PBEsol": 0.15, "RPBE": 0.12}, "substitution_energy_eV": {"r²SCAN": 1.75, "PBEsol": 1.74, "RPBE": 1.6}, "binding_to_the_vacancy_eV": {"r²SCAN": -0.07, "PBEsol": -0.03, "RPBE": -0.02}, "activation_over_the_host's_own_atom_eV": {"r²SCAN": -0.11, "PBEsol": -0.08, "RPBE": -0.14}, "barrier_of_the_host's_own_atom_eV": {"r²SCAN": 0.35, "PBEsol": 0.32}, "vacancy's_formation_energy_with_no_guest_eV": {"r²SCAN": 3.12, "PBEsol": 3.28, "RPBE": 2.94}, "log10_of_the_hop's_rate_per_s": {"100 °C": {"r²SCAN": 10.5, "PBEsol": 10.0, "RPBE": 10.6, "spread": 0.6}, "400 °C": {"r²SCAN": 11.8, "PBEsol": 11.6, "RPBE": 11.9, "spread": 0.3}}, "in_r²SCAN": {"with_no_vacancy": {"distance_from_the_site_Å": 0.2, "neighbours": {"Ru": {"count": 6, "shortest_Å": 2.64, "mean_Å": 2.86}, "Zr": {"count": 6, "shortest_Å": 2.91, "mean_Å": 3.16}}, "charge_e": 0.84, "volume_Å³": 3.4, "moment_μB": 0.0}, "at_the_start": {"neighbours": {"Ru": {"count": 7, "shortest_Å": 2.77, "mean_Å": 2.93}, "Zr": {"count": 5, "shortest_Å": 3.03, "mean_Å": 3.18}}, "charge_e": 0.85, "volume_Å³": 3.6, "moment_μB": 0.0}, "at_the_top": {"neighbours": {"Ru": {"count": 5, "shortest_Å": 2.56, "mean_Å": 2.77}, "Zr": {"count": 3, "shortest_Å": 2.97, "mean_Å": 3.12}}, "charge_e": 0.85, "volume_Å³": 3.7, "moment_μB": 0.0, "atoms_near": "Ru -2.14 -0.27 -1.38; Ru 0.99 -2.13 1.28; Ru -0.79 2.50 -0.82; Ru 2.66 0.08 1.13; Zr 1.43 2.53 0.61; Ru 0.73 0.11 2.89; Zr -0.55 -2.91 -0.87; Zr -1.24 1.85 2.43; Ru -3.14 1.37 0.67"}, "moving_most_across_the_top": "the guest", "at_the_end": {"neighbours": {"Ru": {"count": 6, "shortest_Å": 2.54, "mean_Å": 2.8}, "Zr": {"count": 3, "shortest_Å": 2.94, "mean_Å": 3.08}}, "charge_e": 0.85, "volume_Å³": 3.5, "moment_μB": 0.0}, "jump_Å": 2.04, "neighbours_left_behind": 7, "other_atoms_that_moved_over_1_Å": [], "band": [[0.0, 0.0], [0.1, 0.0], [0.3, 0.03], [0.9, 0.12], [1.2, 0.13], [1.7, 0.11], [2.0, 0.09]], "moved_with_spin": false, "rise_in_the_cell's_pressure_from_start_to_top_GPa": 0.17, "estimated_change_at_a_relaxed_volume_eV": {"barrier": 0.02}}, "notes_on_the_results": {"doubts": ["The end lies under 0.05 eV below the top, on the band or in the single points, so the guest may fall straight back."]}}, {"hop": 4, "cell": 3, "between_sites_of": "Ru", "barrier_eV": {"PBEsol": 1.01, "RPBE": 0.96}, "end_over_start_eV": {"r²SCAN": 0.88, "PBEsol": 0.9, "RPBE": 0.81}, "substitution_energy_eV": {"r²SCAN": 1.5, "PBEsol": 1.38, "RPBE": 1.35}, "binding_to_the_vacancy_eV": {"r²SCAN": -0.14, "PBEsol": -0.15, "RPBE": -0.13}, "barrier_of_the_host's_own_atom_eV": {"r²SCAN": 1.46, "PBEsol": 1.49, "RPBE": 1.38}, "vacancy's_formation_energy_with_no_guest_eV": {"PBEsol": 0.85}, "log10_of_the_hop's_rate_per_s": {"100 °C": {"r²SCAN": -1.1, "PBEsol": -0.8, "RPBE": 0.0, "spread": 1.1}, "400 °C": {"r²SCAN": 5.4, "PBEsol": 5.6, "RPBE": 6.0, "spread": 0.6}}, "in_r²SCAN": {"with_no_vacancy": {"distance_from_the_site_Å": 0.2, "neighbours": {"Ru": {"count": 3, "shortest_Å": 2.7, "mean_Å": 2.74}, "Zr": {"count": 8, "shortest_Å": 2.73, "mean_Å": 2.94}}, "charge_e": 0.81, "volume_Å³": 3.1, "moment_μB": 0.0}, "at_the_start": {"neighbours": {"Ru": {"count": 2, "shortest_Å": 2.59, "mean_Å": 2.67}, "Zr": {"count": 8, "shortest_Å": 2.69, "mean_Å": 2.93}}, "charge_e": 0.8, "volume_Å³": 3.2, "moment_μB": 0.0, "atoms_near": "Ru 0.27 2.48 0.72; Zr 1.98 0.64 1.72; Zr -2.36 -0.92 1.05; Ru -2.14 1.69 0.36; Zr 0.56 2.06 -1.83; Zr -1.94 0.02 -2.10; Zr 0.59 -2.14 1.88; Zr 2.39 -0.87 -1.48; Zr -0.65 -2.82 -1.41; Zr -0.78 0.70 3.12; Ru 2.93 1.61 -0.69"}, "at_the_top": {"neighbours": {"Zr": {"count": 6, "shortest_Å": 2.63, "mean_Å": 2.94}}, "charge_e": 0.81, "volume_Å³": 3.8, "moment_μB": 0.0}, "moving_most_across_the_top": "the guest", "at_the_end": {"neighbours": {"Ru": {"count": 1, "shortest_Å": 2.39, "mean_Å": 2.39}, "Zr": {"count": 7, "shortest_Å": 2.76, "mean_Å": 2.97}}, "charge_e": 0.8, "volume_Å³": 3.5, "moment_μB": 0.0}, "jump_Å": 2.82, "neighbours_left_behind": 6, "other_atoms_that_moved_over_1_Å": [], "band": [[0.0, 0.0], [0.0, 0.08], [0.1, 0.27], [0.3, 0.46], [0.7, 0.63], [1.2, 0.8], [1.8], [2.4, 0.86], [2.7, 0.83], [2.7, 0.84], [2.8, 0.79]], "moved_with_spin": false, "rise_in_the_cell's_pressure_from_start_to_top_GPa": 0.35, "estimated_change_at_a_relaxed_volume_eV": {"barrier": 0.01}}}], "run_times": ["r²SCAN relaxations and elastic bands in our DFT code, for a hop into a vacancy, 5 runs (99 atoms): 30 to 54 s each on one H100.", "searches for lower electronic states, and single points in r²SCAN, PBEsol and RPBE, in our DFT code, 6 runs (99 to 100 atoms): 42 to 120 s each on one H200.", "a search for paths on the learned potential PET-MAD-S 1.6, 4 runs (99 atoms): 73 to 627 s each on 4 vCPUs (AMD EPYC, Intel Xeon).", "searches for lower electronic states, and single points in r²SCAN, PBEsol and RPBE, in our DFT code, 9 runs (99 to 100 atoms): 40 to 132 s each on one H100.", "r²SCAN relaxations in our DFT code, of a guest on the host's site, 4 runs (100 atoms): 245 to 292 s each on 8 vCPUs (AMD EPYC 9755).", "r²SCAN relaxations and elastic bands in our DFT code, for a hop into a vacancy, 3 runs (99 atoms): 30 to 33 s each on one H200.", "r²SCAN relaxation of an element's crystal in our DFT code, 3 runs (1 to 2 atoms): 8 to 12 s each on 8 vCPUs (AMD EPYC).", "PBEsol relaxation of an element's crystal in our DFT code, 3 runs (1 to 2 atoms): 7 to 9 s each on 8 vCPUs (AMD EPYC).", "RPBE relaxation of an element's crystal in our DFT code, 3 runs (1 to 2 atoms): 6 to 9 s each on 8 vCPUs (AMD EPYC)."]}